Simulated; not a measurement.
{"formula": "BiMoF6", "space_group": "R-3", "property": "band gap", "method": {"name": "HSE06, without phonons or spin–orbit coupling", "program": "dft", "known_error": "In our one test on a magnet of a 4d or 5d metal HSE06's gap was about 2 eV wider than the measured one, and in 44 magnetic insulators of 3d metals it missed by 0.7 eV on average."}, "notes": ["The least direct gap is taken within one spin.", "Spin–orbit coupling, which is left out, may narrow this gap.", "In our tests on 266 insulators with bismuth, it took 0.45 eV off the gap in the median, and up to 1.7.", "Excitations within a partly filled d shell can absorb light far below this gap.", "An atomic sphere holds only a third to three quarters of a 4d or 5d ion's spin.", "Coordinates of k are in the reciprocal axes of the conventional cell.", "The remaining notes are on the crystal's structure and ground state.", "The gap in r²SCAN+U may be too narrow, but a U on Mo or W can also open a gap in a crystal that is really a metal.", "r²SCAN+U can choose the wrong magnetic order, or give one to a crystal that really has none."], "caution": "The crystal's structure or ground state is in some doubt; see the notes after the results.", "structure": {"cell": {"a": 5.388, "c": 15.496}, "sites": [["Bi", "3a", 0, 0, 0], ["Mo", "3b", 0, 0, 0.5], ["F", "18f", 0.0208, 0.3648, 0.2465]], "relaxed_in": "r²SCAN+U (U = 2.7 eV on Mo)", "starting_structure": "a calculated one from the Alexandria database"}, "values": {"band_gap_eV": 3.53, "gap_type": "indirect", "valence_top_at": "zone-boundary point k = (0, 0.5, 1)", "conduction_bottom_at": "zone-boundary point k = (0.5, 0, 0.5)", "least_direct_gap_eV": 3.73, "least_direct_gap_at": "zone-boundary point k = (0.5, 0, 0.5)", "band_gap_with_spin_orbit_eV": null, "sizes_of_the_largest_moments_within_atomic_spheres_μB": {"Mo": 1.76}}, "ground_state": {"method": "r²SCAN+U", "program": "dft", "energy_above_hull_meV_per_atom": 56, "band_gap_eV": 3.59, "band_gap_with_spin_orbit_eV": 2.79, "magnetic_order": "ferromagnetic", "kind_of_order_is_decided_in_this_method": false}, "notes_on_the_results": {"notes": ["Both edges belong to the majority spin.", "HSE06 with spin–orbit coupling isn't set up here for magnets. The change that the coupling makes in r²SCAN+U would leave a gap of 2.73 eV, but what it does to this partly filled shell there needn't hold in HSE06.", "The remaining notes are on the crystal's structure and ground state.", "The magnetic order is undecided, since the lowest states are too close to rank with confidence.", "The gap depends on the order: in r²SCAN+U and on the same k-points, another state, with opposed spins and no net moment, has a gap that is 0.25 eV wider."]}, "run_times": {"this_property": ["HSE06 single point with band energies (8 atoms, 50 k-points, bands at 2 k-points, spin-polarised): 20 s on 16 vCPUs (AMD EPYC).", "PBEsol+U single point (8 atoms, 25 k-points, spin-polarised): 6 s on 4 vCPUs (AMD EPYC).", "HSE06 single point (8 atoms, 50 k-points, spin-polarised): 32 s on 16 vCPUs (AMD EPYC).", "Together these used 14 vCPU-minutes."]}}